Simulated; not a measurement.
{"formula": "In4Se3", "space_group": "Pnnm", "property": "surface energy and band edges", "of": {"face": "(1 1 0)", "termination": "Se, with In at 0.29 Å beneath it as cut"}, "method": {"name": "r²SCAN+rVV10 on a slab", "program": "dft"}, "notes": ["The slab is bare and stoichiometric. A learned potential (PET-OMat) chose its cut and starting positions, from which r²SCAN+rVV10 relaxed it, with its middle held."], "caution": "Some of these results are doubtful; see the notes after them.", "values": {"surface_energy_J_per_m2": null, "ionisation_energy_eV": null, "electron_affinity_eV": null}, "structure": {"cell": {"a": 12.369, "b": 15.302, "c": 4.099}, "sites": [["In", "4g", 0.0251, 0.1865, 0], ["In", "4g", 0.1048, 0.4253, 0], ["In", "4g", 0.1434, 0.0327, 0], ["In", "4g", 0.1607, 0.7099, 0], ["Se", "4g", 0.3432, 0.4241, 0], ["Se", "4g", 0.3484, 0.0957, 0], ["Se", "4g", 0.3609, 0.7704, 0]], "relaxed_in": "r²SCAN+rVV10", "starting_structure": "a calculated one from the Materials Project", "slab": {"atoms": 56, "thickness_A": 19.2, "surface_cell": {"a": 4.1, "b": 19.68, "gamma": 90.0}}}, "ground_state": {"method": "r²SCAN+rVV10", "program": "dft", "energy_above_hull_meV_per_atom": 9, "magnetic_order": "none"}, "notes_on_the_results": {"notes": ["More than 3.5 Å below the face, neighbouring atoms move 0.8 Å against each other as the slab relaxes, so it may no longer be a piece of this crystal. So its figures are unreliable, and none is given as a value.", "The cut breaks 2.5 In–In (2.77 Å) and 2.5 In–Se (2.64 Å) bonds per nm², besides 5.0 In–Se (3.48 Å) contacts, for the two new faces together.", "The remaining notes are on the crystal's structure and ground state.", "In r²SCAN+rVV10, a gap as narrow as this crystal's is often half the real one, or less."], "on_the_method": {"known_error": "None applies, since it gives no value."}}, "run_times": {"this_property": ["The learned potential PET-OMat, first guess at the structure, which DFT may not use (28 atoms): 12 s on 4 vCPUs (Intel Xeon).", "The learned potential PET-OMat, screening and relaxations of candidate slabs, 3 runs (at most 128 atoms): from 65 s (1 face) to 11 min (12 faces) on 16 vCPUs, summing to 15 min.", "r²SCAN+rVV10 relaxation in a fixed cell, 7 runs (12 k-points, cell with vacuum): from 35 s (28 atoms, 8 steps) to 2.7 min (56 atoms, 10 steps) on 16 vCPUs (AMD EPYC), summing to 10 min.", "r²SCAN+rVV10 single point, 12 runs: from 16 s (28 atoms, 63 k-points) to 93 s (56 atoms, 14 k-points, cell with vacuum) on 16 vCPUs (AMD EPYC), summing to 6.7 min.", "r²SCAN+rVV10 single point (28 atoms, 8 k-points, cell with vacuum): 45 s on 4 vCPUs (AMD EPYC).", "r²SCAN+rVV10 single point with band energies, 4 runs: from 12 s (28 atoms, 24 k-points, bands at 1 k-point) to 2.6 min (56 atoms, 14 k-points, bands at 21 k-points, cell with vacuum) on 16 vCPUs (AMD EPYC), summing to 6.0 min.", "HSE06 single point with band energies (28 atoms, 12 k-points, bands at 3 k-points): 34 s on 32 vCPUs (AMD EPYC).", "HSE06 single point, 3 runs (28 atoms, 8 k-points, cell with vacuum): 13 to 16 min each on 16 vCPUs (AMD EPYC), summing to 46 min.", "Together these used 23 vCPU-hours.", "These runs were for 4 cuts of its faces together."]}}